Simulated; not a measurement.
{"material": "Rh(001) on Na₂O(111) (antifluorite structure)", "family": "metal films on oxides and halides", "design": {"metal": "Rh(001)", "substrate": "Na2O(111)"}, "interface": "Rh(001) on Na₂O(111) (antifluorite structure)", "metal_structure": "fcc", "model": "A clean film on a clean face, at 0 K. It is strained to a common cell with at least six of its atoms to a layer, and never to a smaller one or a multiple of that, even where the two lattices match, so it usually meets the face at many different sites. The work of adhesion is the work to part them, or twice the metal's surface energy if that is less. The contact angle follows from it by the Young–Dupré equation.", "method": "r²SCAN+rVV10 with PAW at 450 eV, in the DFT code. The learned potential PET-MAD searched for the face's reconstruction and the film's placing, and DFT relaxed the lowest that it found, with the ceramic's lower half held and the film's outer layers rigid. There is no dipole correction. Each material's crystal and surface energy, and an insulator's band edges, were calculated once beforehand, and aren't among this design's timed runs.", "check_against_measurements": {"summary": "The work of adhesion was compared with published wetting, mostly read at second hand (Harding 1970, Ogino 1973, Li 1992, Gladkikh 2015, and others). Nearly all is of liquid drops, whose works were divided by 0.78, the median ratio of the liquids' measured tensions to the calculated surface energies. On 46 pairs, changes were 0.73 J/m² off, against 0.84 for predicting none, but changes of substrate alone were no better than predicting none, and Fe, Co and Ni on silica came out about 1 J/m² too low. So the least change is supported only for a change of metal. A single contact angle, fitted to all pairs, does better, at 0.60. Pairs that reacted in the laboratory were left out, though some are allowed here, such as Ti on MgO. The angle was not scored, and the height and the barrier are unchecked. Three pairs that were found later, on Y₂O₃ and BaTiO₃, were missed by 0.4 to 0.6 J/m², and leave those figures nearly as they are. Only 16 of the listed crystals were compared, so the rest are unchecked, as are films of Sb, Bi and compounds.", "properties": {"work of adhesion": {"bar": "missed, with an error in a change of 0.73 J/m² where at most 0.45 was allowed, and 73% of signs right where 80% were needed", "least_change_taken_as_resolved": "0.8 J/m²"}}, "failed": {"a work of adhesion's change between two substrates": "an error in a change of 0.68 J/m², against a bar of 0.45 and 0.60 for predicting no change"}}, "work_of_adhesion_J_per_m2": 0.73, "work_to_part_J_per_m2": 0.73, "work_to_part_before_sides_relax_J_per_m2": 0.79, "work_to_part_by_PET_MAD_J_per_m2": 0.57, "given_back_as_sides_relax_J_per_m2": {"film": 0.01, "ceramic": 0.05}, "contact_angle_degrees": 140, "metal_surface_energy_J_per_m2": 3.08, "ceramic_surface_energy_mean_of_both_faces_J_per_m2": 0.49, "first_layer_above_highest_ceramic_atom_angstrom": 2.75, "first_layer_to_nearest_ceramic_atom": {"Rh–Na": {"least_angstrom": 2.91, "mean_angstrom": 3.12, "film_atoms": 15, "film_atoms_near_the_least": 12, "near_means_within_angstrom": 0.35}, "Rh–O": {"least_angstrom": 3.67, "mean_angstrom": 4.0, "film_atoms": 15, "film_atoms_near_the_least": 8, "near_means_within_angstrom": 0.35}}, "in_the_top_angstrom_of_a_cell_of_the_bare_face": "1 Na and 1 O", "area_angstrom2": 103.9, "film_principal_strains": [0.0018, -0.036], "angle_as_laid_between_film_shortest_in_plane_bond_and_face_shortest_repeat_degrees": 0.0, "k_mesh": [3, 2, 1], "electron_barrier_with_HSE06_edges_eV": 2.55, "ceramic_HSE06_gap_on_its_mesh_eV": 3.55, "barrier_range_over_the_middle_atoms_eV": 0.13, "barrier_definition": "The bulk's HSE06 conduction edge, lined up on the electrostatic potential at the slab's middle atoms, less the slab's r²SCAN+rVV10 Fermi level. The range is the span of those atoms' line-ups. That span is between single sites of a thin, relaxed slab, and isn't the mean's error. In 173 test designs the innermost atoms alone moved the mean by at most about 0.25 eV.", "bulk_HSE06_and_r2SCAN_edges_seconds_on_16_CPUs": 11, "crystals": ["Na₂O is indexed in Fm-3m, with a = 5.478 Å, as DFT relaxed it. It started from the Crystallography Open Database's entry 1010876, which PET-MAD relaxed first."], "structure_relaxed_by_PET_MAD": {"cell_angstrom": [[7.747, 0.0, 0.0], [0.0, 13.418, 0.0], [0.0, 0.0, 27.562]], "elements": ["Na", "Na", "Na", "Na", "Na", "Na", "Na", "Na", "O", "O", "O", "O", "O", "O", "O", "O", "Na", "Na", "Na", "Na", "Na", "Na", "Na", "Na", "Na", "Na", "Na", "Na", "Na", "Na", "Na", "Na", "O", "O", "O", "O", "O", "O", "O", "O", "Na", "Na", "Na", "Na", "Na", "Na", "Na", "Na", "Na", "Na", "Na", "Na", "Na", "Na", "Na", "Na", "O", "O", "O", "O", "O", "O", "O", "O", "Na", "Na", "Na", "Na", "Na", "Na", "Na", "Na", "Rh", "Rh", "Rh", "Rh", "Rh", "Rh", "Rh", "Rh", "Rh", "Rh", "Rh", "Rh", "Rh", "Rh", "Rh", "Rh", "Rh", "Rh", "Rh", "Rh", "Rh", "Rh", "Rh", "Rh", "Rh", "Rh", "Rh", "Rh", "Rh", "Rh", "Rh", "Rh", "Rh", "Rh", "Rh", "Rh", "Rh", "Rh", "Rh", "Rh", "Rh", "Rh", "Rh", "Rh", "Rh", "Rh", "Rh", "Rh", "Rh", "Rh", "Rh", "Rh", "Rh", "Rh", "Rh", "Rh", "Rh", "Rh", "Rh", "Rh"], "positions_angstrom": [[3.872, 8.944, 5.5], [5.809, 12.298, 5.5], [3.872, 2.235, 5.5], [5.809, 5.589, 5.5], [7.745, 8.944, 5.5], [1.935, 12.298, 5.5], [7.745, 2.235, 5.5], [1.935, 5.589, 5.5], [1.935, 7.826, 6.307], [3.872, 11.18, 6.307], [1.935, 1.116, 6.307], [3.872, 4.471, 6.307], [5.809, 7.826, 6.307], [7.746, 11.18, 6.307], [5.809, 1.116, 6.307], [7.745, 4.471, 6.307], [7.745, 6.707, 7.095], [1.935, 10.062, 7.095], [7.745, 13.416, 7.095], [1.935, 3.353, 7.095], [3.872, 6.707, 7.095], [5.809, 10.062, 7.095], [3.872, 13.416, 7.095], [5.809, 3.353, 7.095], [1.936, 7.827, 8.681], [3.873, 11.181, 8.681], [1.936, 1.118, 8.681], [3.873, 4.472, 8.681], [5.81, 7.827, 8.681], [7.747, 11.181, 8.681], [5.81, 1.118, 8.681], [7.747, 4.472, 8.681], [0.0, 6.709, 9.472], [1.937, 10.064, 9.472], [0.0, 0.0, 9.472], [1.937, 3.354, 9.472], [3.873, 6.709, 9.472], [5.81, 10.064, 9.472], [3.873, 0.0, 9.472], [5.81, 3.354, 9.472], [3.873, 8.949, 10.291], [5.814, 12.298, 10.294], [3.873, 2.236, 10.298], [5.817, 5.588, 10.292], [7.747, 8.944, 10.293], [1.932, 12.297, 10.294], [7.747, 2.225, 10.292], [1.93, 5.588, 10.292], [7.746, 6.725, 11.938], [1.93, 10.049, 11.925], [7.746, 13.402, 11.939], [1.926, 3.36, 11.934], [3.872, 6.714, 11.902], [5.814, 10.05, 11.924], [3.872, 13.405, 11.923], [5.818, 3.36, 11.934], [3.872, 8.936, 12.623], [5.807, 12.282, 12.627], [3.871, 2.235, 12.624], [5.808, 5.605, 12.62], [7.745, 8.94, 12.638], [1.936, 12.282, 12.627], [7.745, 2.234, 12.609], [1.934, 5.604, 12.619], [1.977, 7.813, 13.605], [3.873, 11.148, 13.562], [1.96, 1.117, 13.572], [3.872, 4.502, 13.57], [5.772, 7.815, 13.601], [7.746, 11.127, 13.608], [5.786, 1.117, 13.571], [7.745, 4.528, 13.608], [11.606, 22.553, 16.329], [11.606, 19.87, 16.352], [11.605, 17.169, 16.405], [11.606, 14.491, 16.365], [11.606, 25.245, 16.409], [9.024, 22.569, 16.351], [9.017, 19.859, 16.347], [9.034, 17.167, 16.37], [9.016, 14.498, 16.415], [9.033, 25.249, 16.36], [14.188, 22.569, 16.352], [14.193, 19.858, 16.347], [14.178, 17.168, 16.37], [14.194, 14.497, 16.415], [14.179, 25.248, 16.359], [12.895, 23.884, 18.232], [12.894, 21.211, 18.22], [12.895, 18.53, 18.232], [12.892, 15.837, 18.256], [12.894, 13.162, 18.254], [10.31, 23.884, 18.232], [10.31, 21.212, 18.22], [10.31, 18.53, 18.232], [10.312, 15.837, 18.256], [10.311, 13.162, 18.254], [7.729, 23.903, 18.227], [7.729, 21.205, 18.212], [7.729, 18.524, 18.233], [7.729, 15.854, 18.25], [7.729, 13.142, 18.253], [11.601, 22.551, 20.168], [11.601, 19.868, 20.168], [11.601, 17.184, 20.168], [11.601, 14.5, 20.168], [11.601, 25.235, 20.168], [9.018, 22.551, 20.168], [9.018, 19.868, 20.168], [9.018, 17.184, 20.168], [9.018, 14.5, 20.168], [9.018, 25.235, 20.168], [14.183, 22.551, 20.168], [14.183, 19.868, 20.168], [14.183, 17.184, 20.168], [14.183, 14.5, 20.168], [14.183, 25.235, 20.168], [12.892, 23.893, 22.062], [12.892, 21.209, 22.062], [12.892, 18.526, 22.062], [12.892, 15.842, 22.062], [12.892, 13.158, 22.062], [10.31, 23.893, 22.062], [10.31, 21.209, 22.062], [10.31, 18.526, 22.062], [10.31, 15.842, 22.062], [10.31, 13.158, 22.062], [7.727, 23.893, 22.062], [7.727, 21.209, 22.062], [7.727, 18.526, 22.062], [7.727, 15.842, 22.062], [7.727, 13.158, 22.062]]}, "structure_relaxed_by_DFT": {"cell_angstrom": [[7.747, 0.0, 0.0], [0.0, 13.418, 0.0], [0.0, 0.0, 27.562]], "elements": ["Na", "Na", "Na", "Na", "Na", "Na", "Na", "Na", "O", "O", "O", "O", "O", "O", "O", "O", "Na", "Na", "Na", "Na", "Na", "Na", "Na", "Na", "Na", "Na", "Na", "Na", "Na", "Na", "Na", "Na", "O", "O", "O", "O", "O", "O", "O", "O", "Na", "Na", "Na", "Na", "Na", "Na", "Na", "Na", "Na", "Na", "Na", "Na", "Na", "Na", "Na", "Na", "O", "O", "O", "O", "O", "O", "O", "O", "Na", "Na", "Na", "Na", "Na", "Na", "Na", "Na", "Rh", "Rh", "Rh", "Rh", "Rh", "Rh", "Rh", "Rh", "Rh", "Rh", "Rh", "Rh", "Rh", "Rh", "Rh", "Rh", "Rh", "Rh", "Rh", "Rh", "Rh", "Rh", "Rh", "Rh", "Rh", "Rh", "Rh", "Rh", "Rh", "Rh", "Rh", "Rh", "Rh", "Rh", "Rh", "Rh", "Rh", "Rh", "Rh", "Rh", "Rh", "Rh", "Rh", "Rh", "Rh", "Rh", "Rh", "Rh", "Rh", "Rh", "Rh", "Rh", "Rh", "Rh", "Rh", "Rh", "Rh", "Rh", "Rh", "Rh"], "positions_angstrom": [[3.872, 8.944, 5.5], [5.809, 12.298, 5.5], [3.872, 2.235, 5.5], [5.809, 5.589, 5.5], [7.745, 8.944, 5.5], [1.935, 12.298, 5.5], [7.745, 2.235, 5.5], [1.935, 5.589, 5.5], [1.935, 7.826, 6.307], [3.872, 11.18, 6.307], [1.935, 1.116, 6.307], [3.872, 4.471, 6.307], [5.809, 7.826, 6.307], [7.746, 11.18, 6.307], [5.809, 1.116, 6.307], [7.745, 4.471, 6.307], [7.745, 6.707, 7.095], [1.935, 10.062, 7.095], [7.745, 13.416, 7.095], [1.935, 3.353, 7.095], [3.872, 6.707, 7.095], [5.809, 10.062, 7.095], [3.872, 13.416, 7.095], [5.809, 3.353, 7.095], [1.936, 7.827, 8.681], [3.873, 11.181, 8.681], [1.936, 1.118, 8.681], [3.873, 4.472, 8.681], [5.81, 7.827, 8.681], [7.747, 11.181, 8.681], [5.81, 1.118, 8.681], [7.747, 4.472, 8.681], [0.0, 6.709, 9.472], [1.937, 10.064, 9.472], [0.0, 0.0, 9.472], [1.937, 3.354, 9.472], [3.873, 6.709, 9.472], [5.81, 10.064, 9.472], [3.873, 0.0, 9.472], [5.81, 3.354, 9.472], [3.873, 8.95, 10.274], [5.815, 12.298, 10.274], [3.873, 2.237, 10.276], [5.815, 5.592, 10.274], [7.747, 8.944, 10.273], [1.931, 12.298, 10.274], [7.747, 2.232, 10.274], [1.931, 5.592, 10.274], [7.747, 6.723, 11.916], [1.931, 10.055, 11.906], [7.747, 13.408, 11.924], [1.931, 3.363, 11.909], [3.873, 6.718, 11.89], [5.816, 10.054, 11.905], [3.873, 13.404, 11.9], [5.815, 3.363, 11.909], [3.873, 8.944, 12.627], [5.811, 12.284, 12.615], [3.873, 2.234, 12.607], [5.81, 5.606, 12.613], [7.747, 8.945, 12.622], [1.935, 12.285, 12.615], [7.746, 2.24, 12.602], [1.936, 5.606, 12.613], [1.963, 7.823, 13.591], [3.875, 11.153, 13.551], [1.958, 1.122, 13.547], [3.873, 4.512, 13.555], [5.783, 7.824, 13.59], [7.745, 11.139, 13.58], [5.788, 1.122, 13.546], [7.746, 4.508, 13.588], [11.604, 22.556, 16.289], [11.604, 19.862, 16.332], [11.603, 17.176, 16.374], [11.604, 14.501, 16.334], [11.603, 25.248, 16.379], [9.02, 22.558, 16.331], [9.02, 19.86, 16.324], [9.025, 17.174, 16.348], [9.018, 14.502, 16.382], [9.026, 25.246, 16.325], [14.187, 22.558, 16.332], [14.187, 19.86, 16.324], [14.182, 17.174, 16.347], [14.189, 14.503, 16.383], [14.181, 25.246, 16.323], [12.895, 23.886, 18.204], [12.894, 21.214, 18.199], [12.895, 18.53, 18.211], [12.894, 15.84, 18.228], [12.895, 13.164, 18.223], [10.312, 23.886, 18.204], [10.313, 21.214, 18.199], [10.312, 18.53, 18.211], [10.313, 15.84, 18.228], [10.312, 13.164, 18.223], [7.73, 23.902, 18.206], [7.73, 21.204, 18.196], [7.73, 18.527, 18.215], [7.73, 15.853, 18.225], [7.73, 13.144, 18.222], [11.603, 22.552, 20.147], [11.603, 19.868, 20.147], [11.603, 17.184, 20.147], [11.603, 14.501, 20.147], [11.603, 25.235, 20.147], [9.021, 22.552, 20.147], [9.021, 19.868, 20.147], [9.021, 17.184, 20.147], [9.021, 14.501, 20.147], [9.021, 25.235, 20.147], [14.186, 22.552, 20.147], [14.186, 19.868, 20.147], [14.186, 17.184, 20.147], [14.186, 14.501, 20.147], [14.186, 25.235, 20.147], [12.894, 23.894, 22.042], [12.894, 21.21, 22.042], [12.894, 18.526, 22.042], [12.894, 15.843, 22.042], [12.894, 13.159, 22.042], [10.312, 23.894, 22.042], [10.312, 21.21, 22.042], [10.312, 18.526, 22.042], [10.312, 15.843, 22.042], [10.312, 13.159, 22.042], [7.73, 23.894, 22.042], [7.73, 21.21, 22.042], [7.73, 18.526, 22.042], [7.73, 15.843, 22.042], [7.73, 13.159, 22.042]]}, "run_times": ["search of a film's placings with PET-MAD (132 atoms): 95 s on 16 vCPUs (AMD EPYC).", "r²SCAN+rVV10 relaxation of a slab, 5 runs (60 to 132 atoms): 30 to 441 s each on 16 vCPUs (AMD EPYC, Intel Xeon).", "r²SCAN+rVV10 levels of a slab (132 atoms): 100 s on 16 vCPUs (AMD EPYC)."]}